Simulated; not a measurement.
{"formula": "Ca(NH3)2(BH4)2", "space_group": "Pbcn", "property": "electronic permittivity and Born charges", "method": {"name": "HSE06 perturbation theory, with the ions held, on the structure from r²SCAN+rVV10", "program": "dft", "known_error": "In our tests of HSE06 on 19 crystals without moments, the electronic permittivity was typically 2% from the measured one, and at worst 35% too low, but no tested crystal was molecular or hydrogen-bonded."}, "notes": ["The indices and the reflectance, at normal incidence, hold well below the gap and above the vibrations, and the polarisability is by Clausius and Mossotti's relation. A single permittivity is a mean over directions, and the single index and the reflectance follow from the mean electronic permittivity. The principal indices are listed lowest first, and the birefringence is their spread.", "Tensors have x along a and y in the plane of a and b, and a Born tensor is that of the atom at its site's listed position, with a row for each direction of the field. An element's sites are numbered in the structure's order.", "The structure's stability wasn't tested in HSE06.", "The remaining notes are on the crystal's structure and ground state.", "The gap in r²SCAN+rVV10 is typically 20 to 30% too narrow, by our tests."], "values": {"electronic_permittivity": 2.49, "refractive_index": 1.58, "principal_refractive_indices": [1.566, 1.579, 1.585], "birefringence": 0.019, "reflectance_below_the_gap": 0.05, "electronic_polarisability_Å3_per_formula_unit": 12.2, "electronic_permittivity_tensor": [[2.49, 0, 0], [0, 2.51, 0], [0, 0, 2.45]], "born_charges_e": [{"site": "Ca", "mean": 2.23, "tensor": [[2.3, 0, -0.25], [0, 2.41, 0], [-0.22, 0, 1.98]]}, {"site": "B", "mean": 0.11, "tensor": [[0.08, 0.07, -0.1], [0.07, 0.14, 0.04], [-0.1, 0.04, 0.09]]}, {"site": "N", "mean": -0.83, "tensor": [[-0.86, 0.04, 0.11], [0.07, -0.68, 0.01], [0.14, -0.01, -0.96]]}, {"site": "H1", "mean": -0.28, "tensor": [[-0.32, -0.17, -0.1], [-0.18, -0.31, -0.06], [-0.09, -0.03, -0.21]]}, {"site": "H2", "mean": 0.3, "tensor": [[0.34, -0.06, 0.1], [-0.08, 0.24, -0.08], [0, -0.04, 0.33]]}, {"site": "H3", "mean": -0.32, "tensor": [[-0.47, 0.01, -0.16], [0.02, -0.21, -0.02], [-0.16, -0.04, -0.28]]}, {"site": "H4", "mean": -0.34, "tensor": [[-0.26, -0.03, -0.02], [-0.07, -0.57, 0.05], [-0.02, 0.05, -0.18]]}, {"site": "H5", "mean": 0.28, "tensor": [[0.25, -0.03, -0.01], [-0.09, 0.22, 0.06], [-0.01, 0.01, 0.35]]}, {"site": "H6", "mean": 0.29, "tensor": [[0.29, 0, 0.07], [0.05, 0.27, 0], [0, -0.03, 0.31]]}, {"site": "H7", "mean": -0.32, "tensor": [[-0.2, -0.07, 0.02], [-0.07, -0.31, -0.13], [0.01, -0.11, -0.45]]}]}, "structure": {"cell": {"a": 6.371, "b": 8.074, "c": 12.039}, "sites": [["Ca", "4c", 0, 0.2483, 0.25], ["B", "8d", 0.2309, 0.4714, 0.6583], ["N", "8d", 0.2571, 0.2553, 0.9133], ["H", "8d", 0.0953, 0.4534, 0.1083], ["H", "8d", 0.1136, 0.2933, 0.886], ["H", "8d", 0.1022, 0.0193, 0.1085], ["H", "8d", 0.177, 0.3263, 0.6658], ["H", "8d", 0.2335, 0.1434, 0.9498], ["H", "8d", 0.2054, 0.1674, 0.4771], ["H", "8d", 0.2425, 0.0254, 0.7523]], "relaxed_in": "r²SCAN+rVV10", "starting_structure": "a calculated one from the Materials Project"}, "ground_state": {"method": "r²SCAN+rVV10", "program": "dft", "energy_above_hull_meV_per_atom": 0, "magnetic_order": "none"}, "notes_on_the_results": {"notes": ["Light that passes straight through the layers has indices of 1.579 and 1.585, which differ by 0.006."]}, "run_times": {"this_property": ["HSE06 single point (76 atoms, 4 k-points): 11 s on 16 vCPUs (AMD EPYC).", "HSE06 DFPT permittivity and Born charges with their ground state (76 atoms, 4 k-points): 6.8 min on 16 vCPUs (Intel Xeon).", "Together these used 1.9 vCPU-hours."]}}